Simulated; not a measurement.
{"formula": "La6CrGe2S14", "space_group": "P1", "property": "relaxed structure and formation energy", "method": {"name": "r²SCAN", "program": "dft", "known_error": "On compounds other than oxides and halides in our tests, it missed measured formation enthalpies by 0.06 eV per atom and volumes by 1.6% on average. Its competing phases and elements may have used any of our builds. Put on one zero, their energies agreed within 0.13 meV per atom in nine of ten, but about one magnetic run in fifty ended in another state."}, "notes": ["A learned potential took the relaxation's first steps, and DFT finished it. No distortion of lower symmetry was looked for, except any that an order of spins or orbitals brings, so the crystal may be unstable against one.", "The hull is built from a list of measured and predicted phases of these elements, in the same method. Most of those were relaxed by a learned potential and then loosely by DFT, which in a few left the potential's cell as it was.", "In our tests the cohesive energies of 22 transition metals missed by 0.4 eV per atom on average, and a compound carries its elements' errors in proportion.", "A label such as La1 counts that element's sites, in the structure's order.", "Its gap is called direct or indirect in the zone of the magnetic cell, which is twice as large as the crystal's primitive cell and folds its bands.", "r²SCAN can choose the wrong magnetic order, or give one to a crystal that really has none."], "caution": "Some of these results are doubtful; see the notes after them.", "values": {"formation_energy_eV_per_atom": -1.883, "energy_above_hull_meV_per_atom": 0, "cohesive_energy_eV_per_atom": 5.2, "band_gap_eV": 0.75, "gap_is_direct": false, "least_direct_gap_eV": 0.76, "density_g_per_cm3": 4.5, "volume_Å3_per_atom": 23.72, "magnetic_order": "antiferromagnetic", "kind_of_order_is_decided_in_this_method": true, "net_moment_μB_per_formula_unit": 0.0, "dimensions_of_bonding": 3, "is_polar": true, "nearest_neighbours_Å": {"Ge–S": 2.18, "Cr–S": 2.49, "La–S": 2.84}, "neighbours": {"La1, La2, La3 and La6": "8 S at 2.84 to 3.18 Å", "La4 and La5": "8 S at 2.85 to 3.30 Å and 1 Cr at 3.51 to 3.52 Å", "Cr": "6 S at 2.49 to 2.82 Å and 6 La at 3.51 to 3.67 Å [CrS₆ octahedron, uneven bonds, angles 84 to 96°]", "Ge1 and Ge2": "4 S at 2.18 to 2.23 Å [GeS₄ tetrahedron, angles 104 to 114°]", "S1, S2, S3, S4, S8, S9, S10 and S11": "1 Ge at 2.18 to 2.23 Å and 3 La at 2.93 to 3.12 Å", "S5 and S14": "1 Cr at 2.80 to 2.82 Å and 4 La at 2.84 to 3.18 Å", "S6, S7 and S12": "1 Cr at 2.49 to 2.50 Å and 4 La at 2.88 to 3.30 Å", "S13": "1 Cr at 2.51 Å and 4 La (3 at 2.88 to 2.94 and 1 at 3.30 Å)"}, "shortest_distances_of_other_pairs_Å": {"La–Ge": 3.73}, "lowest_mixture_of_other_formulas": [{"formula": "La2GeS5", "space_group": "P2_1/c", "share_of_atoms": 0.609, "formation_energy_eV_per_atom": -1.771, "structure_is_from": "the Materials Project"}, {"formula": "LaCrS3", "space_group": "Pnma", "share_of_atoms": 0.217, "formation_energy_eV_per_atom": -1.802, "structure_is_from": "the Materials Project"}, {"formula": "La2S3", "space_group": "Pnma", "share_of_atoms": 0.163, "formation_energy_eV_per_atom": -2.517, "structure_is_from": "the Materials Project"}, {"formula": "Ge", "share_of_atoms": 0.011}], "energy_above_that_mixture_meV_per_atom": -3}, "structure": {"cell": {"a": 5.85, "b": 10.272, "c": 10.402, "alpha": 119.22, "beta": 90.44, "gamma": 90.03}, "sites": [["La", "1a", 0, 0, 0], ["La", "1a", 0.0014, 0.4138, 0.512], ["La", "1a", 0.0048, 0.8901, 0.409], ["La", "1a", 0.4951, 0.123, 0.7645], ["La", "1a", 0.4971, 0.6466, 0.8694], ["La", "1a", 0.5004, 0.5331, 0.2759], ["Cr", "1a", 0.7343, 0.7674, 0.6369], ["Ge", "1a", 0.0792, 0.4373, 0.9708], ["Ge", "1a", 0.587, 0.0988, 0.3058], ["S", "1a", 0.2143, 0.1021, 0.3088], ["S", "1a", 0.2259, 0.3582, 0.7474], ["S", "1a", 0.2292, 0.2863, 0.0451], ["S", "1a", 0.2288, 0.6631, 0.1139], ["S", "1a", 0.4853, 0.937, 0.8973], ["S", "1a", 0.5051, 0.8471, 0.4843], ["S", "1a", 0.5072, 0.5332, 0.5561], ["S", "1a", 0.707, 0.4335, 0.968], ["S", "1a", 0.7331, 0.8731, 0.1637], ["S", "1a", 0.7343, 0.2473, 0.2279], ["S", "1a", 0.7352, 0.1791, 0.5296], ["S", "1a", 0.963, 0.0017, 0.7235], ["S", "1a", 0.9635, 0.6853, 0.7889], ["S", "1a", 0.9833, 0.6, 0.3789]], "relaxed_in": "r²SCAN", "before_relaxation": {"source": "a calculated one from the Materials Project", "space_group": "P3", "cell": {"a": 10.348, "c": 5.874}, "sites": [["La", "3d", 0.1266, 0.3564, 0], ["La", "3d", 0.3556, 0.2282, 0.4985], ["Cr", "1a", 0, 0, 0.7684], ["Ge", "1b", "1/3", "2/3", 0.4153], ["Ge", "1c", "2/3", "1/3", 0.9103], ["S", "1b", "1/3", "2/3", 0.7895], ["S", "1c", "2/3", "1/3", 0.285], ["S", "3d", 0.0866, 0.2386, 0.5374], ["S", "3d", 0.1064, 0.587, 0.2658], ["S", "3d", 0.2389, 0.1542, 0.0023], ["S", "3d", 0.5206, 0.1058, 0.7617]]}}, "notes_on_the_results": {"notes": ["The crystal's relaxation began in space group P3 with 23 atoms in the primitive cell, and didn't keep that symmetry.", "Through its 8 S, each La shares faces with 2 La and 1 Cr, edges with 4 La and 1 Ge, and corners with 6 La, 1 Cr and 2 Ge. Through its 6 S, Cr shares faces with 6 La, and corners with 6 La. Through its 4 S, each Ge shares edges with 3 La, and corners with 6 La.", "The formation energy is relative to double hcp La, antiferromagnetic bcc Cr, diamond Ge and orthorhombic S₈.", "No other structure of this formula was found to lie lower.", "The starting structure's symmetry leaves electrons in a partly filled degenerate level, so strains that split it were tried too, and led to this state.", "Without a U, the gap in r²SCAN of a compound with moments on an open d shell can be several times too narrow."]}, "run_times": {"relaxation_and_ground_state": ["The learned potential PET-OMat, first guess at the structure, which DFT may not use (23 atoms): 12 s on 4 vCPUs (AMD EPYC).", "r²SCAN single point (23 atoms, 24 k-points, spin-polarised): 37 s on 4 vCPUs (AMD EPYC).", "r²SCAN single point, 21 runs (spin-polarised): from 17 s (23 atoms, 128 k-points, light settings) to 2.5 min (46 atoms, 48 k-points) on 16 vCPUs (AMD EPYC), summing to 18 min.", "r²SCAN relaxation, 3 runs (spin-polarised): from 77 s (23 atoms, 112 k-points, 6 steps) to 3.7 min (23 atoms, 45 k-points, 9 steps) on 16 vCPUs (AMD EPYC), summing to 7.1 min.", "r²SCAN single point with band energies, 3 runs (46 atoms, 48 k-points, spin-polarised): from 3.5 min (bands at 30 k-points) to 8.0 min (bands at 108 k-points) on 16 vCPUs (AMD EPYC), summing to 17 min.", "Together these used 11 vCPU-hours."]}}